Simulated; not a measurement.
{"formula": "Yb2Fe2O7", "space_group": "Fd-3m", "property": "magnetic ground state among collinear orders", "method": {"name": "r²SCAN+U (U = 2.5 eV on Fe)", "program": "dft", "known_error": "On oxides and halides with a U in our tests, it told rightly whether a magnet has a net moment or is an antiferromagnet in 158 of 184, missed measured ordered moments by 0.3 μB on average, and gave an order to 10 of 11 that really have none."}, "notes": ["The moments are spins alone, and a site's is that within a sphere whose radius is about 0.4 of its atom's shortest bond.", "A label such as O1 counts that element's sites, in the structure's order.", "The values with spin–orbit coupling rest on a further run, with no atom moved and the spins started along c. All the others leave it out.", "The polarisation is averaged over about 0.1 eV.", "r²SCAN binds trivalent Yb too weakly, by about 0.6 eV for each Yb atom beyond its usual error, and divalent YbCl₂ by 0.4, in our tests against measurement. It also puts Yb's filled 4f levels too high, which narrows the gap of a compound of divalent Yb or closes it."], "caution": "Some of these results are doubtful; see the notes after them.", "values": {"magnetic_order": "ferrimagnetic", "kind_of_order_is_decided_in_this_method": true, "net_moment_μB_per_formula_unit": 6.0, "magnetisation_T": 0.57, "site_moments_μB": {"Yb": -0.88, "Fe": 3.59, "O1": -0.05}, "spin_polarisation_at_fermi_level_percent": 100, "whole_band_gap_of_the_insulating_spin_eV": 2.07, "with_spin_orbit": {"sizes_of_spin_moments_μB": {"Yb": 0.82, "Fe": 3.59}, "net_spin_moment_μB_per_formula_unit": 6.15}, "without_it_on_the_same_k_points": {"sizes_of_spin_moments_μB": {"Yb": 0.88, "Fe": 3.59}, "net_spin_moment_μB_per_formula_unit": 6.0}, "list_of_orders": [{"order": "the ground state's order (spins opposed in none of the Fe–Fe pairs at 3.51 Å, none of the Yb–Yb pairs at 3.51 Å and all of the Fe–Yb pairs at 3.51 Å)", "energy_meV_per_magnetic_atom": -18.5}, {"order": "spins opposed in none of the Fe–Fe pairs at 3.51 Å, 2/3 of the Yb–Yb pairs at 3.51 Å and half of the Fe–Yb pairs at 3.51 Å", "energy_meV_per_magnetic_atom": -8.9}, {"order": "parallel spins", "energy_meV_per_magnetic_atom": 0}]}, "structure": {"origin_choice": 2, "cell": {"a": 9.928}, "sites": [["Yb", "16c", 0, 0, 0], ["Fe", "16d", 0.5, 0.5, 0.5], ["O", "8a", 0.125, 0.125, 0.125], ["O", "48f", 0.4172, 0.125, 0.125]], "relaxed_in": "r²SCAN+U (U = 2.5 eV on Fe)", "starting_structure": "a guess, made by putting other elements into another crystal's structure, and relaxing or resizing it with learned potentials"}, "ground_state": {"method": "r²SCAN+U", "program": "dft", "energy_above_hull_meV_per_atom": 16}, "notes_on_the_results": {"notes": ["By their coarse meshes of k-points, the list's energies can be several meV off.", "Spins are opposed in all of the Fe–Yb pairs at 3.51 Å and in none of the Yb–Yb pairs at 3.51 Å.", "This is the lowest state found from 24 collinear starts. The list's distances and energies, per Yb or Fe atom, are from rougher runs with fewer k-points, on the structure relaxed from parallel spins. With the full k-points, and relaxed only where that promised a gain, this state lies 17.9 meV per Yb or Fe atom below parallel spins. Relaxing this order promised next to no gain, so its structure is the one to which the parallel start relaxed. The list leaves out further states, from +0.5 up.", "The Fe ions lie on a symmetry axis and, by a rough count from the net moment, may have their d level partly filled, and no run started from a Jahn–Teller distortion that alternates from ion to ion. So r²SCAN+U could have missed a gap that needs such a distortion, or an order of the orbitals or charges.", "The electrons with a U may settle in several states, and this is the lowest that a search found in this cell.", "It is a half-metal, with its gap in the minority spin.", "The crystal comes out as a metal with its U, which suits insulators: a U favours moments, and an order of charges or orbitals that would open a gap can be missed.", "Spin–orbit coupling takes the ground state's density of states at the Fermi level from 0.17 to 0.35 per eV per atom."]}}